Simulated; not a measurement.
{"formula": "CaCu2S2", "space_group": "P-3m1", "property": "point defect", "of": {"defect": "La on Ca's site"}, "method": {"name": "DD-RSH-CAM supercell at one k-point, with the atoms held where r²SCAN left them after a search in PBEsol, and corrected for its size", "program": "VASP 6.6.1, with our DFT code for the band gap and the permittivities, and pydefect 0.10.1 for the correction", "known_error": "Seventeen donors' levels were 0.19 eV from measured ones on average, but the six deeper than 0.1 eV were 0.4 off and the worst 1.7."}, "notes": ["Charges from +1 to −3 were calculated, in a supercell of 60 atoms whose images lie 10.1 Å apart. There, at one mean-value k-point, away from Γ, VASP relaxed 23 defect structures with PBEsol, and then, with r²SCAN, the best at each charge that the defect held. A relaxation stops, often at its first step in the second functional, once it is predicted to gain under 4 meV more in the first or 8 meV in the second, and that gain is counted. One that runs out of steps may have up to 50 meV left. The size correction (after Kumagai and Oba) uses a static permittivity of 12.3 to 13.0 by axis.", "VASP then ran DD-RSH-CAM on five of the defect's structures and on the perfect cell, with the atoms held. Those are the states that were stable in r²SCAN or might become so, with any other spin that lay lowest in PBEsol but that neither of the two could hold, and the hybrid hasn't tested any other charge. The valence-band top is the perfect cell's highest level, moved by r²SCAN's step from its k-point to the true top, and the gap of 3.0 eV is DD-RSH-CAM's by our DFT code. DD-RSH-CAM's share of exact exchange falls from 100% at short range to 14% at long range, which is the inverse of the crystal's electronic permittivity, and is half way between at 0.4 Å. In our tests DD-RSH-CAM gives Cu₂O its measured gap, but makes those of CuCl, CuBr and CuI 0.5 to 0.8 eV too wide.", "Where La has a partly filled d or f shell, its levels are less sure, since its structures and spins come from semilocal functionals, and a hybrid too can misplace such a shell.", "Only the nearest neighbours are listed, so longer bonds may be left out.", "The remaining notes are on the crystal's structure and ground state.", "r²SCAN puts Cu's and Ag's filled d levels too high, so such a compound's gap is typically 0.6 to 1.1 eV too narrow, and can close."], "caution": "Some of these results are doubtful; see the notes after them.", "structure": {"cell": {"a": 3.894, "c": 6.506}, "sites": [["Ca", "1a", 0, 0, 0], ["Cu", "2d", "1/3", "2/3", 0.3744], ["S", "2d", "1/3", "2/3", 0.7412]], "relaxed_in": "r²SCAN", "starting_structure": "a measured one from the Crystallography Open Database"}, "values": {"host_band_gap_eV": 2.95, "stable_charges": null, "transition_levels": [{"charges": "+1/0", "above_valence_band_eV": null, "below_conduction_band_eV": null}]}, "ground_state": {"method": "r²SCAN", "program": "our DFT code", "energy_above_hull_meV_per_atom": 17, "magnetic_order": "none"}, "notes_on_the_results": {"notes": ["The study in r²SCAN has these doubts. At a charge of 0 the electron settles on La, whose empty 4f levels r²SCAN puts too low, so that charge's energy and levels aren't settled. The hybrid ran only on its structures, so a level beside a charge of 0 isn't settled here either.", "As the Fermi level rises through the gap, the defect's charge seems to go from +1 to 0. (+1/0) isn't settled, and came out 2.72 eV above the valence-band top and 0.23 eV below the conduction-band bottom. No negative state was found to be stable in the gap (but no starting structure put a second electron into the first one's distortion).", "Counting from the valence-band top, the study from r²SCAN's energies, in HSE06's gap of 2.4 eV, has (+1/0) at 2.39 eV. That puts (+1/0) 0.03 eV below HSE06's conduction-band bottom. That study's energy at a charge of 0 isn't plain r²SCAN's, whose self-interaction tends to spread a carrier. The trapped electron's energy is taken from its orbital, as calculated in the same structure without that carrier. Not all of that study's levels are settled.", "At a charge of +1, it has 6 S at 2.85 Å and 6 Cu at 3.31 Å, where Ca had 6 S at 2.81 Å and 6 Cu at 3.31 Å. At a charge of 0, with one unpaired electron and 53% of the atoms' spin on one La, it has 6 S at 2.88 Å and 6 Cu at 3.30 to 3.33 Å, where Ca had 6 S at 2.81 Å and 6 Cu at 3.31 Å.", "The remaining notes are on the crystal's structure and ground state.", "Only estimates put some other structures of this formula higher, so one may still be lower. They rest partly on a stored DFT result in our DFT code's r²SCAN+rVV10, shifted by a fit to the scale of our DFT code's r²SCAN, and partly on a structure that a learned potential relaxed, and DFT didn't."]}, "run_times": {"this_property": ["Our DFT code, r²SCAN DFPT permittivity and Born charges with their ground state (5 atoms, 196 k-points, further k-points of its own for the field's response): 44 s on 4 vCPUs (AMD EPYC).", "Our DFT code, RPA@r²SCAN dielectric matrix at one q-point with its ground state (5 atoms, 9 k-points, 767 empty bands, 150 eV screening cutoff): 8 s on 4 vCPUs (AMD EPYC).", "Our DFT code, DD-RSH-CAM single point (5 atoms, 144 k-points): 17 s on 16 vCPUs (AMD EPYC).", "Our DFT code, DD-RSH-CAM's screened stand-in single point with band energies (5 atoms, 144 k-points, bands at 2 k-points): 25 s on 16 vCPUs (AMD EPYC).", "Our DFT code, r²SCAN single point (5 atoms, 144 k-points): 5 s on 4 vCPUs (AMD EPYC).", "Our DFT code, HSE06 single point with band energies (5 atoms, 144 k-points, bands at 2 k-points): 21 s on 16 vCPUs (AMD EPYC).", "Our DFT code, r²SCAN single point with band energies (5 atoms, 243 k-points, bands at 4 k-points): 5 s on 4 vCPUs (AMD EPYC).", "Our DFT code, r²SCAN DFPT Γ-point phonons, permittivity and Born charges with their ground state (5 atoms, 196 k-points, further k-points of its own for the field's response): 46 s on 4 vCPUs (AMD EPYC).", "pydefect, finite-size charge corrections, 33 runs: 2 to 5 s each on 4 vCPUs, summing to 77 s.", "Its runs, timed or not, include those on the perfect crystal, and the semilocal search for the defect's structures."]}}